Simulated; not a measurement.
{"formula": "SiC", "space_group": "P6_3mc", "property": "point defect", "of": {"defect": "H on C's site", "site": ["C", "2a", 0, 0, 0.1874]}, "method": {"name": "r²SCAN supercell at one k-point, searched from several starting structures in PBEsol, corrected for its size, and set against HSE06's band edges, with the energies of the states that are stable or nearly so from a larger supercell of 184 atoms", "program": "VASP 6.6.1, with our DFT code for the band edges and the permittivity, and pydefect 0.10.1 for the correction", "known_error": "This sort of defect wasn't checked systematically, but donors' levels deeper than 0.1 eV were 0.4 eV from measured ones on average, and anion vacancies' 0.6 eV; formation energies were 0.5 eV off for Schottky and Frenkel pairs, nearly all in halides, and a like calculation of neutral oxygen vacancies was 0.8 eV off; those tests had no larger supercell."}, "notes": ["H₂ is taken as no richer than at 1000 K and 1 bar, and all else is at 0 K.", "The remaining notes are on the crystal's structure and ground state.", "A crystal with this formula and space group has been made, but this one began from another, predicted structure, and needn't have the same arrangement of atoms.", "The gap in r²SCAN is typically 20 to 30% too narrow, by our tests."], "structure": {"cell": {"a": 3.078, "c": 10.076}, "sites": [["Si", "2a", 0, 0, 0], ["Si", "2b", "1/3", "2/3", 0.2501], ["C", "2a", 0, 0, 0.1874], ["C", "2b", "1/3", "2/3", 0.4381]], "relaxed_in": "r²SCAN", "starting_structure": "a calculated one from the Alexandria database"}, "values": {"host_band_gap_eV": 3.14, "stable_charges": [3, 1, 0, -1], "further_charges_may_be_stable": true, "transition_levels": [{"charges": "+3/+1", "above_valence_band_eV": 0.9, "below_conduction_band_eV": 2.24}, {"charges": "+1/0", "above_valence_band_eV": 2.03, "below_conduction_band_eV": 1.11}, {"charges": "0/-1", "above_valence_band_eV": 2.74, "below_conduction_band_eV": 0.4}], "formation_energy_with_fermi_level_at_valence_band_top_eV": {"+3": 1.2, "+2": 2.18, "+1": 3.01, "0": 5.04, "-1": 7.78, "-2": 11.11, "-3": 14.91}, "formation_energy_with_fermi_level_in_mid_gap_eV": 4.58, "growth_for_these_energies": {"favours_the_defect": "most", "chemical_potentials_from_elements_at_0_K_eV": {"H": -0.71, "C": -0.6}, "in_equilibrium_with": ["H₂ gas at 1000 K and 1 bar", "elemental Si"]}, "unpaired_electrons": {"+3": 0, "+1": 0, "0": 1, "-1": 0}, "capture_of_a_carrier": {"charge_before": 0, "captures": "hole", "zero_phonon_line_eV": 2.03, "relaxation_energy_eV": 0.45, "mean_phonon_energy_meV": 76, "huang_rhys_factor": 5.9, "classical_barrier_to_nonradiative_capture_eV": 1.4, "emission_peak_if_radiative_eV": 1.58, "emission_width_at_300_K_eV": 0.46}}, "ground_state": {"method": "r²SCAN", "program": "our DFT code", "energy_above_hull_meV_per_atom": 0, "magnetic_order": "none"}, "notes_on_the_results": {"notes": ["Charges from +3 to −3 were calculated, in a supercell of 96 atoms whose images lie 10.1 Å apart. There, at one mean-value k-point, away from Γ, VASP relaxed 53 defect structures with PBEsol, and then, with r²SCAN, the best at each charge that the defect held. A relaxation stops, often at its first step in the second functional, once it is predicted to gain under 4 meV more in the first or 8 meV in the second, and that gain is counted. One that runs out of steps may have up to 50 meV left. The size correction (after Kumagai and Oba) uses a static permittivity of 9.8 to 10.4 by axis. Each of two sites of C had its own search through the charges. The numbers here are for the site C1, on which the defect costs least in r²SCAN, to within 0.05 eV, at a charge of 0.", "Aligned by the mean electrostatic potential, HSE06's valence-band top lies 0.49 eV below r²SCAN's, and its conduction-band bottom 0.04 eV above r²SCAN's, whose gap is 2.61 eV with the supercell's settings. Unless it is said below, a deep level stays put while those edges move, so its depth changes by that edge's shift.", "With r²SCAN, VASP also relaxed the states that are stable or nearly so in a larger supercell, of 184 atoms whose images lie 13.0 Å apart, and corrected them likewise. That changed their energies by −0.14 eV at +3, 0.00 eV at +2, +0.06 eV at +1, +0.07 eV at 0, +0.08 eV at −1 and +0.01 eV at −2. The results include those changes, while the structures, the relaxation that follows a capture and any other state's energy are the first cell's. Counting from the valence-band top, the first cell alone gave (+3/+1) at 0.81 eV; (+1/0) at 2.02 eV; (0/−1) at 2.74 eV.", "The level (+3/+1) takes more than one electron at once, but there the charge +2 lies 0.07 eV higher, so near that a negative U isn't shown.", "At a charge of +3, it has 3 Si at 1.95 to 2.20 Å, where C had 4 Si at 1.89 Å (of which 1 Si is now 2.48 Å away). At a charge of +1, it has 2 Si at 1.65 Å, where C had 4 Si at 1.89 Å (of which 2 Si are now 2.63 Å away), and lies 1.0 Å off the site. At a charge of 0, with one unpaired electron and 59% of the atoms' spin on two Si, it has 2 Si at 1.64 Å, where C had 4 Si at 1.89 Å (of which 2 Si are now 2.50 Å away), and lies 0.9 Å off the site. At a charge of −1, it has 2 Si at 1.63 Å, where C had 4 Si at 1.89 Å (of which 2 Si are now 2.38 Å away), and lies 0.9 Å off the site.", "At a charge of 0 the defect can capture a hole from the valence-band top, which frees 2.03 eV. The atoms then move, by 1.1 amu^½ Å in mass-weighted distance, and give 0.45 eV to phonons, so the emission peaks at 1.58 eV. Of that relaxation, 0.09 eV is the correction for the cell's size, mostly for the ions' polarisation beyond it. The motion and its forces are only those within the cell. By the forces that set off that motion, the phonons' mean energy is 76 meV, and so the Huang–Rhys factor is 5.9. That makes the band 0.43 eV wide at half its height in the cold, and 0.46 eV at 300 K. The two states' parabolas cross 1.4 eV up, which is the classical barrier to capture without light. Any error in HSE06's gap passes into these energies. Stiff modes rule the phonons' mean energy, so the Huang–Rhys factor is a lower bound. In our tests in GaN, this method's emission peaks were 0.15 to 0.9 eV too low.", "The levels on the other site are only for information, and are from r²SCAN's energies in the first supercell, counted from HSE06's valence-band top. On C2 it costs 0.11 eV more in mid-gap, and has (+3/+2) at 0.83 eV; (+2/+1) at 0.88 eV; (+1/0) at 2.06 eV; (0/−1) at 2.72 eV.", "The size correction reaches 1.9 eV in the first supercell, so the energy at a charge of +3 and −3 is less sure. Only the nearest neighbours are listed, so longer bonds may be left out. An element's sites are numbered in the order in which the structure lists them. HSE06 often makes so wide a gap too narrow, by a few tenths of an eV or, in the widest, by over 2 eV, so levels may lie further from one edge or both than is given, and one just inside the true gap may be missed. The edges' error also passes into the formation energies of charged states, and of those with a shallow or localised carrier.", "The functionals r²SCAN, HSE06 and DD-RSH-CAM agree that this defect can turn positive (a donor level) or negative (an acceptor level), and that it is stable at a charge of +3, +1, 0 and −1. A level counts here however deep it is, and needn't dope the crystal. Further charges may be stable in r²SCAN. Of the levels that can be compared, (0/−1) differs most: r²SCAN, HSE06 and DD-RSH-CAM put it 87%, 84% and 83% of the way up their gaps, and differ by 4% of the gap. These results aren't independent: each hybrid starts from r²SCAN's structures and spins and tries no other charge, and r²SCAN takes HSE06's band edges.", "Across a series of dopants on C's site in this crystal, r²SCAN, HSE06 and DD-RSH-CAM mostly agree on the trend of the levels that all three give as values. Among 26 dopants, 612 pairs of those levels have the same charges and lie at least 5% of the gap apart in some functional, and all three put 551 of these pairs in the same order. That leaves out any level that one of them doesn't settle, on which they may agree less. On whether a dopant can turn positive, negative, both or neither anywhere in the gap, they agree for 20 of the 24 whose stable charges all three give."]}, "run_times": {"this_property": ["Our DFT code, r²SCAN single point (8 atoms, 192 k-points): 10 s on 4 vCPUs (Intel Xeon).", "Our DFT code, HSE06 single point with band energies (8 atoms, 192 k-points, bands at 2 k-points): 10 s on 16 vCPUs (Intel Xeon).", "Our DFT code, r²SCAN single point with band energies (8 atoms, 300 k-points, bands at 4 k-points): 7 s on 4 vCPUs (Intel Xeon).", "Our DFT code, r²SCAN DFPT Γ-point phonons, permittivity and Born charges with their ground state (8 atoms, 192 k-points, further k-points of its own for the field's response): 13 s on 16 vCPUs (Intel Xeon).", "pydefect, finite-size charge corrections, 65 runs: 2 to 4 s each on 4 vCPUs (AMD EPYC), summing to 3.1 min.", "Its runs, timed or not, include those on the perfect crystal, and any on an element, but not those behind its hull of competing phases."]}}